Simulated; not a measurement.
{"formula": "BiHg2I2", "space_group": "P-1", "property": "Bader charges", "method": {"name": "r²SCAN+rVV10, with Bader's analysis of the density", "program": "our DFT code", "known_error": "In our tests on over 100 crystals, our DFT code's and VASP's mean charges of an element differed by 0.01 e in the median, and by about 0.3 e at most, in perchlorates, where our DFT code's match a calculation with all the electrons."}, "notes": ["A Bader charge is not an oxidation state: in a salt it's usually smaller, and in an alloy it also counts how the atoms share the space.", "Our own script averages the atoms' charges, and gives any maximum of the density on a bond between two like atoms of a non-metal or metalloid to those atoms.", "The values leave out spin–orbit coupling.", "The remaining notes are on the crystal's structure and ground state.", "Without spin–orbit coupling, the gap in r²SCAN+rVV10 of a compound of Pb, Bi or Po can be far wider than the real one, as it is in PbTe and Bi₂Te₃.", "With spin–orbit coupling a gap in r²SCAN+rVV10 is usually too narrow, so it needn't be nearer the real one than the gap without."], "values": {"mean_charges_e": {"Bi": 0.52, "Hg": 0.13, "I": -0.39}, "mean_basin_volumes_Å3": {"Bi": 32.7, "Hg": 30.8, "I": 43.0}}, "structure": {"cell": {"a": 7.286, "b": 7.664, "c": 7.812, "alpha": 76.73, "beta": 62.45, "gamma": 69.17}, "sites": [["Bi", "2i", 0.2273, 0.419, 0.4884], ["Hg", "2i", 0.1355, 0.082, 0.6755], ["Hg", "2i", 0.3671, 0.2993, 0.1267], ["I", "2i", 0.1083, 0.729, 0.8724], ["I", "2i", 0.4021, 0.8251, 0.2455]], "relaxed_in": "r²SCAN+rVV10", "starting_structure": "a calculated one from the Alexandria database"}, "ground_state": {"method": "r²SCAN+rVV10", "program": "our DFT code", "energy_above_hull_meV_per_atom": 14, "magnetic_order": "none"}, "run_times": {"this_property": ["Our DFT code, r²SCAN+rVV10 single point with Bader charges (10 atoms, 120 k-points): 69 s on 16 vCPUs (Intel Xeon)."]}}